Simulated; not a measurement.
{"formula": "NiP2O6", "space_group": "C2/c", "property": "effective masses", "method": {"name": "r²SCAN+U without spin–orbit coupling or phonons, as the bare bands' conductivity masses, averaged over each edge's carriers at 300 K", "program": "The DFT code and BoltzTraP2 26.3.1"}, "notes": ["A carrier's mass is the harmonic mean over directions.", "The distance to the next band is the least at one k-point, among the states within 0.1 eV of the edge.", "The moments are held in their order, which a real crystal may have lost at 300 K. Another order, even of nearly the same energy, can halve or double a heavy mass.", "Values are capped at 50 mₑ. A heavier mass is only rough, and the interpolation's noise can make it far too light.", "These masses can depend strongly on the U, and with the same U two codes differed by a quarter in one of our tests. Real carriers in such a crystal may hop as small polarons, which are left out.", "The remaining notes are on the crystal's structure and ground state.", "A crystal with this formula and space group has been made, but this one began from another, predicted structure, and needn't have the same arrangement of atoms.", "In our tests on oxides of divalent Mn or Ni, the gap in r²SCAN with a U was mostly too narrow, by up to 1.8 eV.", "r²SCAN+U can choose the wrong magnetic order, or give one to a crystal that really has none."], "caution": "Some of these results are doubtful; see the notes after them.", "values": {"electron_mass_mₑ": "over 50", "electron_masses_by_direction_mₑ": {"at 8° from the normal to the bc plane": 47, "along b": "over 50", "at 8° from c": "over 50"}, "electron_density_of_states_mass_mₑ": 25, "effective_density_of_conduction_states_at_300_K_per_cm3": 3.1e+21, "distance_to_the_next_conduction_band_of_its_spin_eV": 0.0, "hole_mass_mₑ": 4.5, "hole_masses_by_direction_mₑ": {"at 27° from the normal to the ab plane": 3.0, "along b": 4.8, "at 4° from [10−1]": 8.1}, "hole_density_of_states_mass_mₑ": 4.0, "effective_density_of_valence_states_at_300_K_per_cm3": 2e+20, "distance_to_the_next_valence_band_of_its_spin_eV": 0.03}, "structure": {"cell": {"a": 9.63, "b": 8.739, "c": 4.994, "beta": 108.16}, "sites": [["Ni", "4e", 0, 0.1038, 0.25], ["P", "8f", 0.2114, 0.4086, 0.239], ["O", "8f", 0.1246, 0.0752, 0.6619], ["O", "8f", 0.1476, 0.2533, 0.1919], ["O", "8f", 0.1466, 0.495, 0.4566]], "relaxed_in": "r²SCAN+U (U = 2.4 eV on Ni)", "starting_structure": "a calculated one from the Alexandria database"}, "ground_state": {"method": "r²SCAN+U", "program": "dft", "energy_above_hull_meV_per_atom": 0, "magnetic_order": "antiferromagnetic"}, "notes_on_the_results": {"notes": ["Electrons: 46.9 mₑ at 8° from the normal to the bc plane, 60 along b and 210 at 8° from c, with a harmonic mean of 70. Their density-of-states mass, with all bands and valleys, is 24.9 mₑ. At the edge's own wavevector, the next band of its spin lies 0.05 eV higher. Among the states within 0.1 eV of the edge, that vertical distance falls to zero.", "The magnetic cell is twice as large as the crystal's primitive cell. That folds the bands, so the next band can be the same one, brought from another wavevector."], "on_the_method": {"known_error": "We have no test on magnets or on bands as narrow as its electrons' and holes', whose masses depend strongly on the functional and the U, and whose real carriers often hop as small polarons."}}, "run_times": {"this_property": ["r²SCAN+U single point with band energies, 5 runs (36 atoms, 112 k-points, spin-polarised): from 24 s (bands at 12 k-points) to 2.4 min (bands at 241 k-points) on 16 vCPUs (AMD EPYC), summing to 7.8 min.", "BoltzTraP2, band interpolation and Boltzmann transport (36 atoms, 22 bands, 273 irreducible k-points): 9 s on 4 vCPUs (AMD EPYC).", "Together these used 2.1 vCPU-hours."]}}